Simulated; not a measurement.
{"formula": "Rb4NaCe3O8", "space_group": "R-3m", "property": "orbital make-up of the electronic states", "method": {"name": "r²SCAN+U (U = 1 eV on Ce), with Löwdin's projections of the states", "program": "dft", "known_error": "We haven't tested it with a U on an f shell, and without a U another choice of orbitals often changes a share by 10 to 60% of itself, and typically moves a centre by 0.1 eV, or by 0.3 for an early metal's d and 0.7 for a metal's p."}, "notes": ["The DFT code projects the states on free atoms' orbitals, made orthogonal by Löwdin's method, and our own script averages over energy, so counts and shares are approximate.", "A shell's centre is the mean energy of the middle 80% of its filled states, over all its element's atoms, and its marks are the means around their 10% and 90% points. Its count includes its share of the bonds, so a formally empty shell has one too.", "What a shell has below the lowest energy that is counted, as in the 2s bands of N, O and F, is left out, so its count can be short.", "Energies are from the Fermi level, and states are counted down to −12 eV, or −17 for Rb 4p. A shell may have gaps between its marks, so its centre is a mean and needn't be a level. Weight in a distant band can pull a mark far out, and the centre too.", "The U lowers the filled states of the shell that it acts on and raises the empty ones, so these figures depend on its size.", "Densities of states are of both spins, and are converged to about 5%, except beside narrow peaks and in dips. Those at the Fermi level are averaged over about 0.1 eV, so beside a steep edge they take in its tail.", "The empty d shell of Rb isn't projected on, though those of Ca, Sr and Ba are. So the other atoms' figures take in part of that weight, and can read up to about a fifth higher than they would beside one of those three.", "Most metals' empty p shells aren't projected on, so their neighbours' counts and shares take in part of that weight.", "The d shell of Ce is wide enough to take in part of the neighbours' states, so its weight in the filled states and at the Fermi level can be too high.", "These states are calculated without spin–orbit coupling, which would split Ce 4f and Rb 4p.", "The remaining notes are on the crystal's structure and ground state.", "r²SCAN+U can choose the wrong magnetic order, or give one to a crystal that really has none."], "caution": "The crystal's structure or ground state is in some doubt; see the notes after the results.", "values": {"filled_shells": {"Rb 4p": {"electrons_per_atom": 5.9, "centre_eV": -12.44, "lower_mark_eV": -13.1, "upper_mark_eV": -11.7}, "Ce 5d": {"electrons_per_atom": 1.4, "centre_eV": -4.06, "lower_mark_eV": -4.7, "upper_mark_eV": -3.0}, "Ce 4f": {"electrons_per_atom": 0.9, "centre_eV": -2.0, "lower_mark_eV": -3.6, "upper_mark_eV": 0.0}, "O 2p": {"electrons_per_atom": 4.9, "centre_eV": -3.38, "lower_mark_eV": -4.5, "upper_mark_eV": -2.5}}, "states_at_the_fermi_level_per_eV_per_atom": 0.73, "mean_states_per_eV_per_atom_in_ranges_from_the_fermi_level": {"−1.5 to 0 eV": 0.041, "−0.3 to 0 eV": 0.2, "0 to 0.3 eV": 0.42, "0 to 1.5 eV": 1.41}, "shares_at_the_fermi_level_percent": {"Ce 4f": 99}, "states_at_the_fermi_level_per_eV_per_atom_of_its_element": {"Ce 5d": 0.008, "Ce 4f": 3.84, "O 2p": 0.007}}, "structure": {"cell": {"a": 7.186, "c": 19.448}, "sites": [["Rb", "3a", 0, 0, 0], ["Rb", "9e", 0.5, 0, 0], ["Na", "3b", 0, 0, 0.5], ["Ce", "9d", 0.5, 0, 0.5], ["O", "6c", 0, 0, 0.2284], ["O", "18h", 0.1519, 0.8481, 0.1076]], "relaxed_in": "r²SCAN+U (U = 1 eV on Ce)", "starting_structure": "a calculated one from the Alexandria database"}, "ground_state": {"method": "r²SCAN+U", "program": "dft", "energy_above_hull_meV_per_atom": 12, "magnetic_order": "ferromagnetic", "kind_of_order_is_decided_in_this_method": false}, "notes_on_the_results": {"notes": ["Within 1.5 eV of the Fermi level the density of states, per eV and atom and averaged over about 0.1 eV, is highest (4.35) at +1.30 eV. Unaveraged, it is under 0.002, as in a gap or a very light band, from about −2.32 to −0.12 eV.", "The remaining notes are on the crystal's structure and ground state.", "The magnetic order is undecided, since the lowest states are too close to rank with confidence.", "The electrons with a U may settle in several states, and this is the lowest that a search found in this cell.", "The ground state's Fermi level lies less than 0.1 eV above a gap of about 2.2 eV, with 1 electron between them for every 16 atoms, and about 0.1 eV below a gap of about 0.7 eV, with 2 holes between them for every 16 atoms.", "The crystal comes out as a metal with its U, which suits insulators: a U favours moments, and an order of charges or orbitals that would open a gap can be missed."]}, "run_times": {"this_property": ["r²SCAN+U single point with density of states (16 atoms, 6×6×6 k-mesh, 11×11×11 k-mesh for the density of states, spin-polarised): 45 s on 16 vCPUs (AMD EPYC)."]}}